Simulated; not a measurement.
{"formula": "BaMn2Ru4O11", "space_group": "C2/c", "property": "Mössbauer parameters", "of": {"nucleus": "99Ru"}, "method": {"name": "r²SCAN", "program": "dft", "known_error": "In our tests its isomer shifts missed 11 measured ones by 0.06 mm/s on average, of a range of 1.9."}, "notes": ["The hyperfine field rests on the calculated magnetic order, leaves out its orbital and dipolar parts, which can be as large, and isn't given as a value. In our tests on two oxides, with parallel spins, it was 0.9 and 2.9 times the measured one.", "The isomer shift is against Ru metal, from the density at the nucleus by a straight line that is fitted to the measured shifts of 11 sites. Four of those are complex ions, which we calculated in salts of our own choice. We haven't compared this nucleus's calculated couplings with measured ones.", "The gradients are those of the magnetic state, whose order, uneven filling of the orbitals or slight distortion can give a site a gradient or an asymmetry that the structure's symmetry forbids.", "The gradient at Ru depends on how its open d shell is filled, which spin–orbit coupling, left out here, can change. In our tests on four salts of Fe with nearly degenerate d orbitals, the splittings were mostly 1.6 to 3 times too large.", "Where the asymmetry is near 1, the signs and Vzz's axis say little.", "The remaining notes are on the crystal's structure and ground state.", "r²SCAN+U can choose the wrong magnetic order, or give one to a crystal that really has none."], "caution": "The crystal's structure or ground state is in some doubt; see the notes after the results.", "values": {"sites": {"Ru1": {"isomer_shift_mm_per_s": -0.47, "quadrupole_coupling_mm_per_s": 0.58, "Vzz_1e21_V_per_m2": 7.49, "asymmetry": 0.87, "Vzz_axis": "at 90° to its shortest bond (to O)", "contact_hyperfine_field_T": null}, "Ru2": {"isomer_shift_mm_per_s": -0.46, "quadrupole_coupling_mm_per_s": 0.62, "Vzz_1e21_V_per_m2": 8.05, "asymmetry": 0.85, "Vzz_axis": "at 40° to its shortest bond (to O)", "contact_hyperfine_field_T": null}, "Ru3": {"isomer_shift_mm_per_s": -0.36, "quadrupole_coupling_mm_per_s": -0.29, "Vzz_1e21_V_per_m2": -3.8, "asymmetry": 0.6, "Vzz_axis": "at 85° to its shortest bond (to O)", "contact_hyperfine_field_T": null}}, "mean_isomer_shift_mm_per_s": -0.41}, "structure": {"cell": {"a": 5.977, "b": 10.226, "c": 13.542, "beta": 89.6}, "sites": [["Ba", "4e", 0, 0.8341, 0.25], ["Mn", "4c", 0.25, 0.25, 0], ["Mn", "4e", 0, 0.1671, 0.25], ["Ru", "4a", 0, 0, 0], ["Ru", "4d", 0.25, 0.25, 0.5], ["Ru", "8f", 0.0027, 0.4981, 0.6488], ["O", "4e", 0, 0.3569, 0.25], ["O", "8f", 0.0006, 0.3288, 0.5813], ["O", "8f", -0.0024, 0.1688, 0.4192], ["O", "8f", 0.2159, 0.4252, 0.7511], ["O", "8f", 0.2444, 0.0835, 0.9189], ["O", "8f", 0.2542, 0.4158, 0.4198]], "relaxed_in": "r²SCAN+U (U = 1.7 eV on Mn)", "starting_structure": "a calculated one from the Materials Project"}, "ground_state": {"method": "r²SCAN+U", "program": "dft", "energy_above_hull_meV_per_atom": 4, "magnetic_order": "ferrimagnetic", "kind_of_order_is_decided_in_this_method": false}, "notes_on_the_results": {"notes": ["The parameters are for atoms at rest. Velocities are for the γ ray of 89.4 keV. They are calculated without the U, on the structure and in the magnetic order that r²SCAN+U gave. The coupling is eQVzz, for the excited level's tabulated quadrupole moment Q of +231 mb (Stone, IAEA, INDC(NDS)-0833, 2021). A site's number counts its element's sites in the structure's order.", "At Ru1 the calculation gives a contact hyperfine field of +19.5 T, counted as positive along the crystal's net spin moment.", "At Ru2 the calculation gives a contact hyperfine field of +21.2 T, counted as positive along the crystal's net spin moment.", "At Ru3 the calculation gives a contact hyperfine field of +30.5 T, counted as positive along the crystal's net spin moment.", "By Löwdin's projections, Ru1's d orbitals hold 6.41 electrons, and dxy + dx²−y² − (dxz + dyz)/2 − dz² is +0.17, with z along the axis of Vzz; Ru2's d orbitals hold 6.39 electrons, and dxy + dx²−y² − (dxz + dyz)/2 − dz² is +0.21, with z along the axis of Vzz; Ru3's d orbitals hold 6.28 electrons, and dxy + dx²−y² − (dxz + dyz)/2 − dz² is −0.14, with z along the axis of Vzz. These counts move charge from anions to cations, so they compare only between sites with like neighbours, and to about 0.03 electron. A positive imbalance makes Vzz more positive, but uneven p orbitals, which aren't counted, often outweigh it.", "The remaining notes are on the crystal's structure and ground state.", "The electrons with a U may settle in several states, and this is the lowest that a search found in this cell.", "The crystal comes out as a metal with its U, which suits insulators: a U favours moments, and an order of charges or orbitals that would open a gap can be missed.", "The ground state leaves out spin–orbit coupling, which is strong on Ru, and can change or remove the moments, and with them the order and any gap."]}, "run_times": {"this_property": ["r²SCAN single point, 3 runs (36 atoms, spin-polarised): from 36 s (24 k-points) to 3.9 min (252 k-points) on 16 vCPUs (AMD EPYC), summing to 6.5 min.", "r²SCAN single point with electric field gradients, 2 runs (36 atoms, spin-polarised): 1.8 min (120 k-points) and 2.9 min (252 k-points) on 16 vCPUs (AMD EPYC).", "Together these used 3.0 vCPU-hours."]}}